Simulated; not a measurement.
{"formula": "C6H11N9O10", "space_group": "P2_1", "property": "spin–orbit splittings at the band edges", "method": {"name": "r²SCAN with spin–orbit coupling", "program": "dft", "known_error": "In our tests on 11 semiconductors with no atom heavier than tellurium, r²SCAN's split-off energies were typically 5% under the measured ones (in Carrier and Wei, arXiv:cond-mat/0403409), while its gaps are usually too narrow, and its spin splittings have had only one test against measurement (Sakano et al., arXiv:1205.3005)."}, "notes": ["The bands, and so the gap, were made self-consistent with spin–orbit coupling, with no atom moved.", "Coordinates of k are in the reciprocal axes of the conventional cell.", "The remaining notes are on the crystal's structure and ground state.", "In a crystal of molecules, the gap in r²SCAN+rVV10 was typically 35 to 45% narrower than by G₀W₀ in our tests."], "values": {"r²SCAN_gap_without_the_coupling_eV": 2.54, "r²SCAN_gap_with_the_coupling_eV": 2.54, "valence_top_at": "zone-boundary point k = (0.5, 0, 0)", "conduction_bottom_at": "near k = (0.08, 0.42, 0.17)", "valence_spin_splitting_meV": 0, "valence_spin_splitting_coefficient_α_eV_Å": "under 0.05", "conduction_spin_splitting_meV": 0}, "structure": {"cell": {"a": 10.729, "b": 5.416, "c": 12.194, "beta": 108.73}, "sites": [["C", "2a", 0.0747, 0, 0.2201], ["C", "2a", 0.1686, 0.5442, 0.9041], ["C", "2a", 0.2531, 0.6556, 0.7428], ["C", "2a", 0.3272, 0.893, 0.8961], ["C", "2a", 0.3641, 0.9082, 0.624], ["C", "2a", 0.388, 0.464, 0.2951], ["H", "2a", 0.0353, 0.8312, 0.2439], ["H", "2a", 0.1191, 0.1138, 0.2965], ["H", "2a", 0.149, 0.9557, 0.1798], ["H", "2a", 0.1568, 0.4932, 0.5409], ["H", "2a", 0.1676, 0.3535, 0.8762], ["H", "2a", 0.2066, 0.5561, 0.9978], ["H", "2a", 0.2949, 0.821, 0.5491], ["H", "2a", 0.3175, 0.4776, 0.342], ["H", "2a", 0.3428, 0.3709, 0.2126], ["H", "2a", 0.3602, 0.1077, 0.6135], ["H", "2a", 0.4204, 0.6469, 0.2802], ["O", "2a", 0.0458, -0.0039, 0.6941], ["O", "2a", 0.0615, 0.991, 0.5211], ["O", "2a", 0.1018, 0.9731, 0.9619], ["O", "2a", 0.1071, 0.4192, 0.1309], ["O", "2a", 0.1327, 0.4926, 0.4528], ["O", "2a", 0.1933, 0.4952, 0.6751], ["O", "2a", 0.369, 0.8291, 0.0888], ["O", "2a", 0.3728, 0.0298, 0.3802], ["O", "2a", 0.4046, 0.1945, 0.0308], ["O", "2a", 0.4152, 0.4658, 0.564], ["N", "2a", -0.0003, 0.4937, 0.4106], ["N", "2a", 0.0077, 0.8513, 0.8997], ["N", "2a", 0.0344, 0.631, 0.8614], ["N", "2a", 0.2572, 0.6818, 0.8569], ["N", "2a", 0.3265, 0.8512, 0.7257], ["N", "2a", 0.3693, 0.9787, 0.014], ["N", "2a", 0.3707, 0.9976, 0.8202], ["N", "2a", 0.4862, 0.0962, 0.3945], ["N", "2a", 0.4958, 0.8299, 0.6363]], "relaxed_in": "r²SCAN+rVV10", "starting_structure": "a measured one from the Crystallography Open Database"}, "ground_state": {"method": "r²SCAN+rVV10", "program": "dft", "energy_above_hull_meV_per_atom": 580, "magnetic_order": "none"}, "notes_on_the_results": {"notes": ["Without the coupling, neither edge is a threefold level that lies clear of the other bands, so no split-off energy is given.", "Spins at the valence edge: the band's two branches lie within 1 meV of each other. Near the zone-boundary point k = (0.5, 0, 0) they have no splitting that is linear in k, or one with a coefficient under 0.05 eV Å.", "Spins at the conduction edge: the band's two branches lie within 1 meV of each other. The edge lies 0.152 Å⁻¹ from the zone-boundary point k = (0, 0.5, 0), where time reversal makes them meet, and 5.4 meV lower than the band there. That is more than the splitting, so the edge has been moved by something else, and no linear coefficient describes it.", "The remaining notes are on the crystal's structure and ground state.", "Its volume ends 6% smaller than in the measured structure from which it began. The calculation leaves out thermal and zero-point expansion."]}, "run_times": {"this_property": ["r²SCAN single point, 2 runs (72 atoms): 13 s (18 k-points) and 39 s (60 k-points) on 16 vCPUs (Intel Xeon).", "r²SCAN single point with band energies, 2 runs (72 atoms, 18 k-points): 33 s (bands at 27 k-points) and 50 s (bands at 47 k-points) on 16 vCPUs (Intel Xeon).", "r²SCAN+SOC single point with band energies (72 atoms, 18 k-points, with a search for the band edges over many further k-points): 5.6 min on 16 vCPUs (Intel Xeon).", "Together these used 2.1 vCPU-hours."]}}